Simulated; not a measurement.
{"formula": "Si", "space_group": "Fd-3m", "property": "point defect", "of": {"defect": "interstitial Mg"}, "method": {"name": "HSE06 supercell at one k-point, with the atoms relaxed from where r²SCAN left them after a search in PBEsol, and corrected for its size, with r²SCAN's changes of energy in a larger supercell of 128 atoms", "program": "VASP 6.6.1, with our DFT code for the band gap and the permittivities, our DFT code for the step to the valence-band top, and pydefect 0.10.1 for the correction", "known_error": "This sort of defect wasn't checked systematically, but donors' levels deeper than 0.1 eV were 0.3 eV from measured ones on average, and anion vacancies' 0.5 eV; those tests had no larger supercell and no relaxation in the hybrid. This method failed a later check on impurities of many sorts, though it would have passed without the cases in Ge. It missed 11 of 52 measured levels, and we allowed at most a fifth. With each missed one put at a band edge, it was off by 17% of the gap on average, and a guess of mid-gap by 24%. That leaves out 54 more, which it hadn't settled or hadn't been run for. Of the 33 in hosts other than Ge it missed 2, and was off by 9%, against that guess's 24%. Any check of this hybrid's levels against measurement, here or in the notes, used r²SCAN's step from the supercell's highest filled level to the valence-band top. None was repeated with the hybrid's own step, which is used here. That step is calculated in our DFT code, and is taken to be the same in VASP."}, "notes": ["Charges from +2 to 0 were calculated, in a supercell of 54 atoms whose images lie 11.5 Å apart. There, at one mean-value k-point, away from Γ, VASP relaxed six defect structures with PBEsol, and then, with r²SCAN, the best at each charge that the defect held. A relaxation stops, often at its first step in the second functional, once it is predicted to gain under 4 meV more in the first or 8 meV in the second, and that gain is counted. One that runs out of steps may have up to 50 meV left. The size correction (after Kumagai and Oba) uses a static permittivity of 11.7.", "Only its likeliest places were calculated, so a lower one may have been missed. Only the nearest neighbours are listed, so longer bonds may be left out."], "caution": "Some of these results are doubtful; see the notes after them.", "values": {"host_band_gap_eV": 1.15, "stable_charges": [2, 1, 0], "further_charges_may_be_stable": true, "transition_levels": [{"charges": "+2/+1", "above_valence_band_eV": null, "below_conduction_band_eV": null}, {"charges": "+1/0", "above_valence_band_eV": null, "below_conduction_band_eV": null}]}, "structure": {"origin_choice": 2, "cell": {"a": 5.444}, "sites": [["Si", "8a", 0.125, 0.125, 0.125]], "relaxed_in": "r²SCAN", "starting_structure": "a measured one from the Crystallography Open Database"}, "ground_state": {"method": "r²SCAN", "program": "our DFT code", "energy_above_hull_meV_per_atom": 0, "magnetic_order": "none"}, "notes_on_the_results": {"notes": ["VASP then relaxed the perfect cell and three of the defect's structures in HSE06, on the same lattice. The perfect cell's atoms hardly moved. The valence-band top is the perfect cell's highest level, moved by HSE06's own step from its k-point to the true top, and the gap of 1.1 eV is HSE06's by our DFT code. The step from the perfect cell's highest filled level to the valence-band top is 0.23 eV, by two HSE06 runs in our DFT code on r²SCAN's structures: the perfect supercell at its one k-point, and the crystal's own cell on a k-mesh. Having only one k-point shifts that level, usually downwards through the exact exchange, and counting the step from it cancels that error.", "A carrier is widely spread in the hybrid. In so small a cell its exchange with itself and the size correction then make its level too deep, so that isn't settled.", "With r²SCAN, VASP also relaxed the states that are stable or nearly so in a larger supercell, of 128 atoms whose images lie 15.4 Å apart, and corrected them likewise. That changed their energies by −0.06 eV at +2. HSE06 wasn't run in that cell, and its energies at those charges are given the same changes.", "As the Fermi level rises through the gap, the defect's charge goes from +2 to +1, then 0. (+2/+1) isn't settled, and came out 0.85 eV above the valence-band top and 0.30 eV below the conduction-band bottom. (+1/0) isn't settled: at a charge of 0, a further electron may well be held like the one before it, but this method can't show by how much. It isn't known whether the defect can turn negative.", "Counting from the valence-band top, the study from r²SCAN's energies, in the same gap, has (+2/+1) shallow, about 0.11 eV from the conduction-band bottom by a hydrogen-like model; (+1/0) shallow, about 0.028 eV from the conduction-band bottom by a hydrogen-like model.", "At a charge of +2, it has 10 Si at 2.49 to 2.79 Å. At a charge of +1, with one unpaired electron and 57% of the atoms' spin on one Mg and four Si, it has 10 Si at 2.49 to 2.77 Å.", "The defect's own relaxation in HSE06 gained 0.00 eV at +2, 0.00 eV at +1 and 0.01 eV at 0. At a charge of +1 a carrier has a wide orbital, which in so small a cell gains up to 0.12 eV too much by exchange with itself, so it may be bound that much less.", "The following capture's numbers are only for information, and aren't settled, since its level isn't. At a charge of +1 the defect can capture a hole from the valence-band top, which frees 0.85 eV. The atoms then move, by 0.5 amu^½ Å in mass-weighted distance, and give 0.05 eV to phonons, so the emission peaks at 0.80 eV. They relax too little within the cell for the phonons' energy to be told from noise, but by a classical estimate the band is 0.12 eV wide at half its height at 300 K. As it came, that energy is 49 meV, for a Huang–Rhys factor of 1.1, which is only for information. The two states' parabolas cross 3.1 eV up, which is the classical barrier to capture without light. Any error in HSE06's gap passes into these energies.", "These further numbers aren't settled. By HSE06's own states, at +2, +1 and 0, (+1/0) lies 1.08 eV inside the conduction band. The energy of so spread an electron depends on the cell. At its one k-point, the perfect crystal's lowest empty level lies 0.44 eV above the conduction-band bottom, and the electron gains up to 0.12 eV by exchange with itself.", "The functionals r²SCAN, HSE06 and DD-RSH-CAM agree that this defect can turn positive (a donor level), and that it is stable at a charge of +2, +1 and 0. A level counts here however deep it is, and needn't dope the crystal. Further charges may be stable in each. No level has a value in two of them. These results aren't independent: each hybrid starts from r²SCAN's structures and spins and tries no other charge, and r²SCAN takes HSE06's band edges.", "The remaining notes are on the crystal's structure and ground state.", "At its size, the gap in r²SCAN is typically 20 to 40% too narrow, by our tests, and can be under half the real one."]}, "run_times": {"this_property": ["Our DFT code, r²SCAN single point (2 atoms, 6×6×6 k-mesh): 5 s on 4 vCPUs (Intel Xeon).", "Our DFT code, HSE06 single point with band energies (2 atoms, 7×7×7 k-mesh, bands at 3 k-points): 4 s on 16 vCPUs (Intel Xeon).", "Our DFT code, r²SCAN single point with band energies (2 atoms, 432 k-points, bands at 4 k-points): 5 s on 4 vCPUs (Intel Xeon).", "Our DFT code, r²SCAN DFPT Γ-point phonons, permittivity and Born charges with their ground state (2 atoms, 7×7×7 k-mesh, 12×12×12 k-mesh for the density and further k-points of its own for the field's response): 14 s on 4 vCPUs (Intel Xeon).", "pydefect, finite-size charge corrections, 10 runs: 1 to 4 s each on 4 vCPUs (AMD EPYC), summing to 33 s.", "Our DFT code, HSE06 single point of the perfect supercell for the step to the valence-band top (54 atoms, 1 k-point): 28 s on 16 vCPUs (Intel Xeon).", "Our DFT code, HSE06 single point with band edges for the step to the valence-band top (2 atoms, 576 k-points): 12 s on 16 vCPUs (Intel Xeon).", "Its runs, timed or not, include those on the perfect crystal, and the semilocal search for the defect's structures."]}}